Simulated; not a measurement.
{"formula": "NiMnTe6", "space_group": "R-3", "property": "magnetic moments under pressure", "method": {"name": "r²SCAN, from cells of slightly less and more volume with the shape and atoms relaxed, at 0 K", "program": "dft", "known_error": "In our tests of r²SCAN on three strongly magnetic metals, the net moment's fall with pressure was within 12% of the measured one in two of them, but three times too small in YFe₂, and in 29 crystals whose d ln m/d ln V was 1 or more, another meta-GGA found no magnetic order in half, and typically differed by a factor of two in the rest."}, "notes": ["The values leave out spin–orbit coupling.", "The remaining notes are on the crystal's structure and ground state.", "r²SCAN can give a metal moments that are too large, or that the real one lacks, and can choose the wrong order."], "caution": "Some of these results are doubtful; see the notes after them.", "values": {"log_moment_slope_with_log_volume": 1.46, "hydrostatic_bulk_modulus_GPa": 37.6}, "structure": {"cell": {"a": 6.736, "c": 15.662}, "sites": [["Ni", "3a", 0, 0, 0], ["Mn", "3b", 0, 0, 0.5], ["Te", "18f", 0.0208, 0.3227, 0.7522]], "relaxed_in": "r²SCAN", "starting_structure": "a calculated one from the Alexandria database"}, "ground_state": {"method": "r²SCAN", "program": "dft", "energy_above_hull_meV_per_atom": 151, "magnetic_order": "antiferromagnetic"}, "notes_on_the_results": {"notes": ["With 2% less and more volume (steps of 0.02 in ln V), and the shape and atoms relaxed, in the same magnetic order, the pressure changes by +0.82 and −0.69 GPa, which is a bulk modulus of 37.6 GPa. Each 1% of volume changes a by 0.49% and c by 0.02%.", "The integral of the spin density's size, which is 0.62 μB per atom, changes by −3.20% when squeezed and by +2.63% when stretched, so d ln m/d ln V is 1.46.", "Its elastic constants didn't settle whether the structure is mechanically stable, and these results are for it with its symmetry kept."]}, "run_times": {"this_property": ["r²SCAN relaxation in a fixed cell, 5 runs (16 atoms, 256 k-points, spin-polarised): from 50 s (1 step) to 2.0 min (4 steps) on 16 vCPUs, summing to 6.8 min."]}}